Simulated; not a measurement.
{"formula": "Mn4Rh3Pt", "space_group": "R-3m", "property": "magnetic moments under pressure", "method": {"name": "r²SCAN, from cells of slightly less and more volume with the shape and atoms relaxed, at 0 K", "program": "dft", "known_error": "In our tests of r²SCAN on three strongly magnetic metals, the net moment's fall with pressure was within 12% of the measured one in two of them, but three times too small in YFe₂, and in 29 crystals whose d ln m/d ln V was 1 or more, another meta-GGA found no magnetic order in half, and typically differed by a factor of two in the rest."}, "notes": ["r²SCAN can give V, Cr or Mn moments that are too large, or that the real metal lacks, and may then make it far too soft. In one test, on ten metals in which a third or more of the atoms were of those elements and had at least 1 μB, three bulk moduli were 24 to 43% below the measured ones, and the rest within 18%.", "The values leave out spin–orbit coupling.", "The remaining notes are on the crystal's structure and ground state.", "The magnetic orders were compared without spin–orbit coupling, which is strong on Rh, and can change which is lowest.", "r²SCAN can give a metal moments that are too large, or that the real one lacks, and can choose the wrong order.", "r²SCAN's large moments on Mn made several metals' volumes over 5% too large in our tests."], "structure": {"cell": {"a": 4.323, "c": 21.18}, "sites": [["Mn", "6c", 0, 0, 0.1239], ["Mn", "6c", 0, 0, 0.3739], ["Rh", "3a", 0, 0, 0], ["Rh", "6c", 0, 0, 0.2492], ["Pt", "3b", 0, 0, 0.5]], "relaxed_in": "r²SCAN", "starting_structure": "a guess, made by putting other elements into another crystal's structure, and relaxing or resizing it with learned potentials"}, "values": {"log_moment_slope_with_log_volume": 0.37, "hydrostatic_bulk_modulus_GPa": 175}, "ground_state": {"method": "r²SCAN", "program": "dft", "energy_above_hull_meV_per_atom": 0, "magnetic_order": "antiferromagnetic"}, "notes_on_the_results": {"notes": ["With 2% less and more volume (steps of 0.02 in ln V), and the shape and atoms relaxed, in the same magnetic order, the pressure changes by +3.68 and −3.33 GPa, which is a bulk modulus of 175 GPa. Each 1% of volume changes a by 0.33% and c by 0.34%.", "The integral of the spin density's size, which is 2.36 μB per atom, changes by −0.75% when squeezed and by +0.73% when stretched, so d ln m/d ln V is 0.37."]}, "run_times": {"this_property": ["r²SCAN relaxation in a fixed cell, 5 runs (16 atoms, 432 k-points, spin-polarised): from 20 s to 56 s (both of those: 2 steps) on 16 vCPUs (Intel Xeon), summing to 2.9 min."]}}